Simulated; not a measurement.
{"material": "amorphous Hf₀.₉Ti₀.₁O₂ on SiGe", "family": "amorphous insulators on silicon, germanium and other cubic channels", "design": {"channel": "SiGe", "host": "Hf", "guest": "Ti", "share": 0.1, "nitrogen": 0}, "what": "one cell of amorphous Hf₀.₉Ti₀.₁O₂", "formula": "Hf30Ti3O66", "method": "Quenched from the melt with the learned potential PET-MAD, which also gave the vibrations, and relaxed with its cell in r²SCAN (our DFT code). The gap with vibrations is from one snapshot, so its difference from the gap at rest is noisy. A gap is at Γ. It passes over one filled level for every 20 anions, and up to as many empty ones that are spread over fewer than ten atoms. The optical permittivity is from r²SCAN in VASP.", "check_against_measurements": {"summary": "This method failed its check, against internal photoemission from one group on 12 channels and photoemission from seven groups on silicon. Between channels, a change in the insulator's conduction edge over the channel's valence edge was 0.68 eV off (root mean square), where 0.5 was allowed and predicting no change gives 0.70. A change of insulator was 0.69 eV off for electrons, against 0.64, and 0.87 for holes, against 0.92. Without silica, both were about twice as far off as predicting no change. Against internal photoemission, the conduction edges of insulators other than silica lay 0.5 eV too low on silicon, on average, and 0.5 eV too high on germanium. Barriers for holes were 0.7 eV too high on average, and Al₂O₃'s and HfO₂'s on silicon 0.9 to 2.3 eV too high. Nine of the alloy channels weren't compared, SiGe among them. The channel's gap, which the barrier for electrons subtracts, is unchecked, as are the density, the permittivity and the bonds.", "properties": {}}, "caveats": ["By our own rule, a cell is partly crystallised if its cations' strongest Bragg peak is over half a perfect crystal's. Glassy ones have 0.15 to 0.4 of it, and some lie between.", "The hybrid's gaps of these glasses can miss those of real films by about 2 eV either way. Silica's is 9.9 eV against a measured 8.9 (Afanas'ev and Stesmans, 2000)."], "quench_ps": 14.4, "partly_crystallised": false, "density_g_cm3": 8.663, "optical_permittivity_zz": 4.25, "gap_ev": {"r2scan": 4.111, "hse06": 5.365, "dielectric_dependent_pbe0": 5.992, "dielectric_dependent_pbe0_with_vibrations": 5.761}, "cations": {"Hf": {"anions_around": 6.3, "median_bond_angstrom": 2.101}, "Ti": {"anions_around": 5.333, "median_bond_angstrom": 1.962}}, "largest_force_left_ev_angstrom": 0.027, "structure_from_learned_potential": {"lattice_angstrom": [[10.827, 0.0, 0.0], [0.0, 10.827, 0.0], [0.0, 0.0, 10.827]], "sites_fractional": [["O", 0.5086, 0.2879, 0.8574], ["Hf", 0.0286, 0.556, 0.609], ["O", 0.5388, 0.3546, 0.2893], ["O", 0.1841, 0.5359, 0.102], ["Hf", 0.6933, 0.0367, 0.8933], ["Ti", 0.0475, 0.0462, 0.6633], ["O", 0.7729, 0.9421, 0.5281], ["Hf", 0.8435, 0.3929, 0.0986], ["O", 0.2716, 0.0306, 0.0201], ["O", 0.1961, 0.5589, 0.523], ["Hf", 0.1985, 0.1008, 0.4194], ["O", 0.8553, 0.117, 0.9213], ["O", 0.6527, 0.1144, 0.3666], ["O", 0.1861, 0.9261, 0.7411], ["O", 0.0745, 0.4009, 0.7016], ["Hf", 0.4108, 0.1354, 0.9482], ["Hf", 0.7529, 0.4317, 0.4958], ["Hf", 0.8335, 0.0881, 0.4376], ["O", 0.9522, 0.9123, 0.7404], ["Hf", 0.8785, 0.0853, 0.1357], ["O", 0.9105, 0.1414, 0.6297], ["O", 0.9222, 0.6587, 0.7541], ["O", 0.9672, 0.2526, 0.0666], ["Hf", 0.5708, 0.1815, 0.1979], ["O", 0.3517, 0.1329, 0.7659], ["O", 0.9477, 0.1704, 0.295], ["O", 0.9523, 0.7416, 0.5181], ["O", 0.4268, 0.2549, 0.0986], ["O", 0.2563, 0.2825, 0.9284], ["O", 0.1267, 0.2779, 0.4212], ["O", 0.7471, 0.7155, 0.9225], ["O", 0.1762, 0.1455, 0.6066], ["Hf", 0.0747, 0.7914, 0.8136], ["O", 0.1909, 0.2385, 0.1712], ["O", 0.4392, 0.5009, 0.0886], ["O", 0.6704, 0.469, 0.0319], ["O", 0.8687, 0.9577, 0.2941], ["O", 0.8351, 0.2759, 0.4535], ["O", 0.4947, 0.9745, 0.8417], ["Ti", 0.0453, 0.5941, 0.1665], ["Hf", 0.3253, 0.6114, 0.6587], ["Hf", 0.2931, 0.3875, 0.1492], ["Hf", 0.0029, 0.8426, 0.3633], ["O", 0.6592, 0.7158, 0.6291], ["O", 0.9684, 0.7712, 0.1838], ["O", 0.0001, 0.4395, 0.2257], ["Hf", 0.4269, 0.3602, 0.445], ["O", 0.4124, 0.7701, 0.7319], ["Hf", 0.2185, 0.2881, 0.7368], ["Hf", 0.8176, 0.8144, 0.6401], ["O", 0.6622, 0.5676, 0.4103], ["O", 0.7935, 0.4571, 0.674], ["O", 0.3487, 0.4888, 0.7968], ["O", 0.5123, 0.7903, 0.0121], ["O", 0.4482, 0.5289, 0.5346], ["O", 0.4693, 0.6413, 0.2963], ["O", 0.4838, 0.004, 0.2248], ["Hf", 0.4957, 0.0191, 0.42], ["Hf", 0.2852, 0.6379, 0.3618], ["O", 0.3641, 0.3082, 0.6145], ["O", 0.0672, 0.1723, 0.8145], ["O", 0.9043, 0.5816, 0.0551], ["Hf", 0.365, 0.9582, 0.6911], ["O", 0.5909, 0.5777, 0.8209], ["O", 0.7429, 0.2214, 0.1399], ["O", 0.0332, 0.996, 0.4918], ["O", 0.121, 0.7822, 0.9869], ["Hf", 0.1227, 0.1747, 0.0146], ["Ti", 0.9853, 0.3302, 0.3633], ["O", 0.5771, 0.0988, 0.0228], ["O", 0.357, 0.7356, 0.5004], ["O", 0.595, 0.3218, 0.5412], ["O", 0.1111, 0.6777, 0.3159], ["O", 0.9402, 0.4773, 0.4667], ["Hf", 0.7838, 0.5499, 0.8408], ["O", 0.522, 0.052, 0.6043], ["Hf", 0.5707, 0.7757, 0.8411], ["O", 0.5567, 0.8483, 0.3861], ["Hf", 0.6046, 0.5196, 0.2136], ["O", 0.0398, 0.0152, 0.0732], ["O", 0.3788, 0.1788, 0.3843], ["O", 0.3067, 0.45, 0.3231], ["O", 0.3224, 0.9793, 0.5029], ["O", 0.767, 0.4414, 0.2581], ["Hf", 0.4966, 0.8128, 0.1943], ["Hf", 0.5291, 0.2195, 0.6819], ["Hf", 0.807, 0.7608, 0.0893], ["Hf", 0.8814, 0.2411, 0.7888], ["O", 0.158, 0.661, 0.7243], ["Hf", 0.5479, 0.6895, 0.4825], ["O", 0.7712, 0.9409, 0.0546], ["O", 0.1474, 0.9539, 0.2958], ["O", 0.6681, 0.7062, 0.1886], ["O", 0.6998, 0.1792, 0.76], ["O", 0.7073, 0.8925, 0.7829], ["Hf", 0.1855, 0.8962, 0.1158], ["O", 0.8569, 0.3904, 0.8986], ["Hf", 0.4902, 0.459, 0.9182], ["O", 0.3126, 0.7886, 0.2068]]}, "structure_after_r2scan": {"lattice_angstrom": [[10.93, 0.012, -0.262], [0.012, 10.694, -0.012], [-0.262, -0.012, 10.754]], "sites_fractional": [["O", 0.5072, 0.2815, 0.86], ["Hf", 0.0382, 0.5637, 0.5975], ["O", 0.552, 0.3542, 0.3031], ["O", 0.1746, 0.5338, 0.0974], ["Hf", 0.6963, 0.0402, 0.8944], ["Ti", 0.0489, 0.0563, 0.6689], ["O", 0.767, 0.9358, 0.5267], ["Hf", 0.8378, 0.3942, 0.0979], ["O", 0.2709, 0.0317, 0.0195], ["O", 0.2028, 0.5578, 0.5178], ["Hf", 0.1775, 0.113, 0.4131], ["O", 0.8525, 0.1302, 0.9228], ["O", 0.6431, 0.1082, 0.376], ["O", 0.1829, 0.9315, 0.7426], ["O", 0.0795, 0.4117, 0.7013], ["Hf", 0.4139, 0.131, 0.9533], ["Hf", 0.7448, 0.4139, 0.4767], ["Hf", 0.8346, 0.0803, 0.4397], ["O", 0.9526, 0.9155, 0.7461], ["Hf", 0.8884, 0.0842, 0.1382], ["O", 0.9041, 0.1456, 0.6255], ["O", 0.9266, 0.6544, 0.7465], ["O", 0.9691, 0.2581, 0.0722], ["Hf", 0.5805, 0.181, 0.2041], ["O", 0.3445, 0.1335, 0.7688], ["O", 0.9884, 0.1577, 0.3122], ["O", 0.9559, 0.7419, 0.518], ["O", 0.4338, 0.2566, 0.1025], ["O", 0.2562, 0.2895, 0.9371], ["O", 0.1399, 0.3027, 0.4273], ["O", 0.7468, 0.705, 0.9157], ["O", 0.166, 0.1557, 0.6049], ["Hf", 0.079, 0.792, 0.8122], ["O", 0.195, 0.2362, 0.1728], ["O", 0.4323, 0.5076, 0.0876], ["O", 0.6542, 0.4487, 0.0448], ["O", 0.8665, 0.9595, 0.2935], ["O", 0.8312, 0.2666, 0.4214], ["O", 0.4972, 0.9789, 0.8435], ["Ti", 0.0443, 0.595, 0.169], ["Hf", 0.3299, 0.6088, 0.6574], ["Hf", 0.291, 0.3868, 0.1381], ["Hf", 0.0063, 0.8419, 0.3632], ["O", 0.6804, 0.6891, 0.6427], ["O", 0.9662, 0.7742, 0.1824], ["O", 0.0017, 0.4402, 0.2314], ["Hf", 0.4215, 0.3552, 0.4437], ["O", 0.417, 0.7714, 0.7285], ["Hf", 0.2242, 0.3026, 0.7405], ["Hf", 0.8221, 0.8162, 0.6453], ["O", 0.6665, 0.5709, 0.4134], ["O", 0.7904, 0.4202, 0.6639], ["O", 0.3405, 0.4759, 0.7918], ["O", 0.5169, 0.7937, 0.0137], ["O", 0.4523, 0.5295, 0.5349], ["O", 0.4741, 0.642, 0.3002], ["O", 0.4813, 0.0039, 0.2212], ["Hf", 0.4802, 0.0195, 0.4189], ["Hf", 0.2919, 0.6399, 0.3571], ["O", 0.3627, 0.3082, 0.6127], ["O", 0.0619, 0.183, 0.8136], ["O", 0.8988, 0.5806, 0.0671], ["Hf", 0.3578, 0.9601, 0.6871], ["O", 0.5785, 0.5727, 0.8212], ["O", 0.7561, 0.2158, 0.1606], ["O", 0.0293, 0.9926, 0.4968], ["O", 0.1243, 0.7819, 0.9875], ["Hf", 0.1195, 0.178, 0.0109], ["Ti", 0.992, 0.333, 0.3656], ["O", 0.5866, 0.1013, 0.0272], ["O", 0.3625, 0.7373, 0.4989], ["O", 0.5897, 0.3153, 0.5434], ["O", 0.1146, 0.68, 0.3177], ["O", 0.9335, 0.4693, 0.4723], ["Hf", 0.7725, 0.5534, 0.7992], ["O", 0.5133, 0.0466, 0.6053], ["Hf", 0.5718, 0.7776, 0.8451], ["O", 0.5518, 0.8486, 0.3936], ["Hf", 0.6028, 0.5198, 0.2174], ["O", 0.0428, 0.0172, 0.0687], ["O", 0.368, 0.1797, 0.3802], ["O", 0.314, 0.4523, 0.3138], ["O", 0.3087, 0.9852, 0.5024], ["O", 0.7703, 0.4491, 0.2594], ["Hf", 0.4995, 0.8126, 0.1981], ["Hf", 0.5239, 0.2157, 0.683], ["Hf", 0.8037, 0.7546, 0.0869], ["Hf", 0.8698, 0.2532, 0.7809], ["O", 0.1669, 0.6703, 0.7171], ["Hf", 0.5534, 0.6866, 0.4896], ["O", 0.7824, 0.9396, 0.0484], ["O", 0.1458, 0.9501, 0.296], ["O", 0.6692, 0.707, 0.1904], ["O", 0.6964, 0.1793, 0.7558], ["O", 0.7051, 0.8931, 0.7807], ["Hf", 0.1881, 0.8996, 0.1172], ["O", 0.8388, 0.4052, 0.8958], ["Hf", 0.4918, 0.4525, 0.9257], ["O", 0.3162, 0.7875, 0.2073]]}, "run_times": ["r²SCAN and HSE06 on the channel's crystal in our DFT code (8 atoms): 40 s on 16 vCPUs (AMD EPYC).", "melt, quench and vibrations of the glass with PET-MAD, 6 runs (99 atoms): 1,401 to 1,451 s each on 4 vCPUs (AMD EPYC).", "r²SCAN relaxation of the glass in our DFT code, 6 runs (99 atoms): 182 to 562 s each on 16 vCPUs (AMD EPYC).", "levels of the glass in our DFT code, once with HSE06 and twice with dielectric-dependent PBE0, 6 runs (99 atoms): 435 to 839 s each on 16 vCPUs (AMD EPYC, Intel Xeon).", "melt and quench of the insulator on the channel with PET-MAD, 10 runs (221 atoms): 618 to 2,094 s each on 16 vCPUs (AMD EPYC, Intel Xeon).", "r²SCAN relaxation of the stack in our DFT code, 10 runs (221 atoms): 302 to 654 s each on 16 vCPUs (Intel Xeon)."]}